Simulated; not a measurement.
{"formula": "Ba3CaRu2O9", "space_group": "P6_3/mmc", "property": "electronic permittivity and Born charges", "method": {"name": "HSE06 perturbation theory, with the ions held, on the structure from r²SCAN, in its magnetic order", "program": "dft", "known_error": "In our tests of HSE06 on 15 magnetic insulators, beside four in which it gave no value or didn't finish, the electronic permittivity was typically 6% from the measured one, and no crystal's mean error was much over 10%, except in two compounds of Eu, whose values were 20 and 51% too high, but no tested crystal had a moment on a 4d or 5d metal."}, "notes": ["The indices and the reflectance, at normal incidence, hold well below the gap and above the vibrations, and the polarisability is by Clausius and Mossotti's relation. A single permittivity is a mean over directions, and the single index and the reflectance follow from the mean electronic permittivity. The principal indices are listed lowest first, and the birefringence is their spread.", "Tensors have x along a and y in the plane of a and b, and a Born tensor is that of the atom at its site's listed position, with a row for each direction of the field. An element's sites are numbered in the structure's order.", "The structure's stability wasn't tested in HSE06.", "The remaining notes are on the crystal's structure and ground state.", "r²SCAN can choose the wrong magnetic order, or give one to a crystal that really has none."], "caution": "Some of these results are doubtful; see the notes after them.", "values": {"electronic_permittivity": 4.62, "refractive_index": 2.15, "principal_refractive_indices": [2.101, 2.101, 2.241], "birefringence": 0.14, "reflectance_below_the_gap": 0.133, "electronic_polarisability_Å3_per_formula_unit": 28.8, "electronic_permittivity_tensor": [[4.41, 0, 0], [0, 4.41, 0], [0, 0, 5.02]], "born_charges_e": [{"site": "Ba1", "mean": 2.66, "tensor": [[3.12, 0, 0], [0, 3.12, 0], [0, 0, 1.74]]}, {"site": "Ba2", "mean": 2.89, "tensor": [[2.84, 0, 0], [0, 2.84, 0], [0, 0, 2.98]]}, {"site": "Ca", "mean": 3.6, "tensor": [[3.52, 0, 0], [0, 3.52, 0], [0, 0, 3.76]]}, {"site": "Ru", "mean": 4.6, "tensor": [[4.13, 0, 0], [0, 4.13, 0], [0, 0, 5.52]]}, {"site": "O1", "mean": -2.19, "tensor": [[-1.35, 0, 0], [0, -2.61, 0], [0, 0, -2.6]]}, {"site": "O2", "mean": -2.44, "tensor": [[-1.59, 0, 0], [0, -3.3, -1.1], [0, -1.22, -2.45]]}]}, "structure": {"cell": {"a": 5.906, "c": 14.592}, "sites": [["Ba", "2b", 0, 0, 0.25], ["Ba", "4f", "1/3", "2/3", 0.0954], ["Ca", "2a", 0, 0, 0], ["Ru", "4f", "1/3", "2/3", 0.6585], ["O", "6h", 0.5155, 0.031, 0.25], ["O", "12k", 0.1779, 0.3558, 0.5896]], "relaxed_in": "r²SCAN", "starting_structure": "a measured one from the Crystallography Open Database"}, "ground_state": {"method": "r²SCAN", "program": "dft", "energy_above_hull_meV_per_atom": 0, "magnetic_order": "antiferromagnetic"}, "notes_on_the_results": {"notes": ["Where the gap without exact exchange is narrow or closed, as it is here, HSE06's electronic permittivity can be far off.", "The remaining notes are on the crystal's structure and ground state.", "Without a U, the gap in r²SCAN of a compound with moments on an open d shell can be several times too narrow.", "The ground state leaves out spin–orbit coupling, which is strong on Ru, and can change or remove the moments, and with them the order and any gap."]}, "run_times": {"this_property": ["HSE06 single point (30 atoms, 32 k-points, spin-polarised): 1.9 min on 16 vCPUs (AMD EPYC).", "HSE06 DFPT permittivity and Born charges with their ground state (30 atoms, 32 k-points, spin-polarised): 21 min on 32 vCPUs (AMD EPYC).", "Together these used 12 vCPU-hours."]}}